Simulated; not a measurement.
{"formula": "Sr2CaTe3", "space_group": "P-3m1", "property": "electric field gradients and quadrupole couplings", "method": {"name": "r²SCAN+rVV10", "program": "dft", "known_error": "In our tests on 74 crystals, 83 quadrupole couplings of various elements lay typically 10% from the measured ones, and within 25% four times in five, though small ones can be far off."}, "notes": ["The gradients are for atoms at rest. Vzz is the tensor's principal value of largest size. A coupling is the size of eQVzz/h, for the isotope's tabulated quadrupole moment Q (Stone, IAEA, INDC(NDS)-0833, 2021). A site's number counts its element's sites in the structure's order.", "Spin–orbit coupling is left out, which can move the gradients at and beside Te. In our tests it moved some heavy elements' by next to nothing, and Bi's in Bi₂Se₃ by over half.", "The remaining notes are on the crystal's structure and ground state.", "The gap in r²SCAN+rVV10 is typically 20 to 30% too narrow, by our tests.", "With spin–orbit coupling a gap in r²SCAN+rVV10 is usually too narrow, so it needn't be nearer the real one than the gap without."], "structure": {"cell": {"a": 4.637, "c": 11.369}, "sites": [["Sr", "2d", "1/3", "2/3", 0.3283], ["Ca", "1a", 0, 0, 0], ["Te", "1b", 0, 0, 0.5], ["Te", "2d", "1/3", "2/3", 0.8442]], "relaxed_in": "r²SCAN+rVV10", "starting_structure": "a calculated one from the Open Quantum Materials Database"}, "values": {"sites": {"Sr": {"Vzz_1e21_V_per_m2": -0.3, "asymmetry": 0.0, "isotope": "87Sr", "quadrupole_coupling_size_MHz": 2.21, "highest_NQR_line_MHz": 0.368}, "Ca": {"Vzz_1e21_V_per_m2": 0.23, "asymmetry": 0.0, "Vzz_axis": "along c", "isotope": "43Ca", "quadrupole_coupling_size_MHz": 0.23, "highest_NQR_line_MHz": 0.049}, "Te1": {"Vzz_1e21_V_per_m2": 1.77, "asymmetry": 0.0}, "Te2": {"Vzz_1e21_V_per_m2": -1.06, "asymmetry": 0.0}}}, "ground_state": {"method": "r²SCAN+rVV10", "program": "dft", "energy_above_hull_meV_per_atom": 6, "magnetic_order": "none"}, "run_times": {"this_property": ["r²SCAN+rVV10 single point with electric field gradients (6 atoms, 243 k-points): 17 s on 4 vCPUs (AMD EPYC)."]}}